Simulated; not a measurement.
{"formula": "Sc2Fe3Ru", "space_group": "R-3m", "property": "Bader charges", "method": {"name": "r²SCAN, with Bader's analysis of the density", "program": "our DFT code", "known_error": "In our tests on over 100 crystals, our DFT code's and VASP's mean charges of an element differed by 0.01 e in the median, and by about 0.3 e at most, in perchlorates, where our DFT code's match a calculation with all the electrons."}, "notes": ["A Bader charge is not an oxidation state: in a salt it's usually smaller, and in an alloy it also counts how the atoms share the space.", "Our own script averages the atoms' charges, and gives any maximum of the density on a bond between two like atoms of a non-metal or metalloid to those atoms.", "Electrons between the atoms, as in an electride, count as an atom's unless the density has a maximum there.", "The remaining notes are on the crystal's structure and ground state.", "r²SCAN puts the magnetic metals Cr, Fe and Co too low in energy beside many of their compounds, so one that has been made can seem unstable, most of all where that element is among its competing phases.", "r²SCAN can give a metal moments that are too large, or that the real one lacks, and can choose the wrong order."], "caution": "The crystal's structure or ground state is in some doubt; see the notes after the results.", "values": {"mean_charges_e": {"Sc": 1.47, "Fe": -0.47, "Ru": -1.53}, "mean_basin_volumes_Å3": {"Sc": 11.1, "Fe": 15.6, "Ru": 21.9}}, "structure": {"cell": {"a": 5.009, "c": 12.543}, "sites": [["Sc", "6c", 0, 0, 0.3748], ["Fe", "9d", 0.5, 0, 0.5], ["Ru", "3a", 0, 0, 0]], "relaxed_in": "r²SCAN", "starting_structure": "a calculated one from the Alexandria database"}, "ground_state": {"method": "r²SCAN", "program": "our DFT code", "energy_above_hull_meV_per_atom": 1, "magnetic_order": "ferrimagnetic"}, "notes_on_the_results": {"notes": ["The remaining notes are on the crystal's structure and ground state.", "Learned potentials relaxed some other structures of this formula and put them higher, and DFT didn't calculate them, so one may still be lower."]}, "run_times": {"this_property": ["Our DFT code, r²SCAN single point with Bader charges (6 atoms, 1,024 k-points, spin-polarised): 53 s on 4 vCPUs (AMD EPYC)."]}}